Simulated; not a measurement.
{"material": "amorphous SiO₂/largely crystalline HfO₂ with an oxide layer of Sm", "family": "dipole layers between amorphous silica and largely crystalline hafnia", "design": {"dopant": "Sm", "codopant": null, "share": 50}, "added_cations_1e14_per_cm2": {"Sm": 7.26}, "method": "Learned potentials made this structure. NEP89 quenched the two films, and PET-MAD relaxed them, and then, with every mass set to 25 u, melted the middle of the stack at 5000 K, held it at 3200 K for 4.5 ps, cooled it to 1400 K in 9 ps and then to 100 K, and relaxed it. r²SCAN in our DFT code at 500 eV (PAW, Γ point, dipole correction) then relaxed it for up to 12 steps, towards 0.12 eV/Å. Atoms tagged 0 stayed where the potentials put them, and those tagged 2 moved as one body. The undoped stacks' and crystalline oxides' values were calculated beforehand in our DFT code, with the same PAW files. A threshold shift is the vacuum step of a blank, which is the same stack with a layer of HfO₂, less this stack's. The learned potential is poor for open 4f shells, so it melted Y in place of Sm, and only the DFT relaxation tells the two apart. There Sm is trivalent, with its 4f electrons held in the core, so their levels are left out of the gap.", "check_against_measurements": "This method missed its check: for six elements, differences between mean shifts were 0.32 V off, where 0.25 was allowed and predicting no change gives 0.44. That supports a large change's direction, and not its size. The other quantities are unchecked. No measured shift was compared for Sm.", "limits": "There is no silicon channel, gate metal or fixed charge, and the layer was put at the interface by hand. The potentials have no explicit long-range electrostatics. PET-MAD's energies favour large dipoles more than r²SCAN's do, so it probably exaggerates differences between layers. The slab's free faces can set its gap. The melt's height is fixed by an assumed volume for each oxide, which the added thickness mostly repeats.", "note": "This is one small glass. Its step scatters from glass to glass by 0.6 to 1.2 V, depending on the layer, so only the mean of many is a prediction. A state's shares are as our DFT code divides it among the atoms, and another division would give other shares.", "caution": "Some of these results are doubtful; see the notes after them.", "zero_of_the_shifts": "The blank only adds HfO₂ to HfO₂, which should shift nothing, yet its vacuum step lies 0.26 ± 0.05 V from that of the stack with no layer, for an unknown cause. So the zero of these shifts is unsure by about that much, and those from the blank were mostly more negative than the measured ones.", "threshold_shift_of_all_cells_V": {"mean": -0.612, "standard_error": 0.08, "cells": 127, "mean_from_the_stack_with_no_layer": -0.344}, "r2SCAN": {"vacuum_step_hafnia_less_silica_eV": -0.584, "slab_gap_eV": 3.849, "highest_filled_state_shares": {"O": 0.96, "Si": 0.0, "Hf": 0.04, "Sm": 0.0}, "lowest_empty_state_shares": {"O": 0.56, "Si": 0.02, "Hf": 0.15, "Sm": 0.28}, "threshold_shift_V": -0.392, "largest_force_left_eV_per_angstrom": 0.897, "dopants": {"Sm": {"effective_coordination_number": 5.52, "oxygen_bond_angstrom": 2.35, "share_of_its_oxygens_on_Si": 0.28, "share_of_its_oxygens_on_Hf": 0.72}}, "Si_O_Si_bridges": 45, "oxygens_on_one_Si": 6, "O_O_bonds": 0}, "structure_from_the_learned_potentials": {"cell_angstrom": [10.5, 10.5, 30.0], "elements": "O O O O O O Si O Si Si Si O O O O O Si Si Si O O O O O O Si Si Si O O O Si O O O O Si O O O O Si O O O O Si Si O O Si Si O O Si O O O O O Si Si Si Si O O O Si O O O Si O O Hf O O Hf O Hf O O O Hf O Hf O O O O Hf O Hf Hf Hf Hf O O O O O O Hf O O O Hf O Hf O O O O Hf O O Hf Hf O O O Hf O O Hf O Hf O O O Hf Hf O O O Hf Hf O O O O Hf O O Sm Sm Sm O O Sm Sm O O O O O Sm O O O O O Sm Sm", "tags": "10111001101101000101001001100010000101111001000010001111001111100101010121112212222122111221211121121122211112112222121221122112211122122111222111111111111111111111", "positions_angstrom": [[7.818, 2.611, 10.141], [5.072, 6.774, 6.758], [6.328, 5.327, 9.568], [8.433, 4.183, 12.225], [9.76, 7.257, 18.137], [7.881, 7.636, 6.421], [1.552, 8.604, 6.764], [7.225, 6.429, 16.02], [4.679, 5.424, 9.817], [4.148, 9.952, 6.596], [8.213, 0.056, 11.941], [4.888, 6.96, 10.434], [2.979, 3.093, 6.666], [3.706, 2.303, 12.634], [3.766, 5.393, 8.488], [9.77, 1.144, 8.853], [4.413, 2.364, 6.897], [7.61, 7.7, 12.747], [8.202, 1.289, 9.257], [4.082, 4.248, 10.761], [1.189, 4.68, 8.248], [5.832, 3.13, 6.589], [0.977, 8.383, 12.255], [2.469, 7.542, 7.628], [9.342, 5.638, 5.7], [1.144, 6.887, 11.69], [3.474, 0.708, 12.182], [9.357, 4.074, 6.147], [6.7, 7.83, 8.613], [0.802, 9.751, 7.627], [1.077, 6.729, 10.08], [0.252, 5.694, 9.108], [4.373, 0.968, 6.049], [9.897, 6.681, 8.108], [2.63, 5.498, 6.165], [10.024, 4.677, 10.188], [3.447, 0.871, 9.05], [7.788, 1.516, 12.516], [0.706, 9.88, 10.206], [6.101, 3.411, 12.181], [7.591, 7.285, 11.126], [7.42, 2.819, 6.869], [1.883, 1.278, 8.867], [4.397, 4.838, 13.301], [0.444, 3.66, 6.059], [4.423, 2.023, 8.486], [1.805, 4.212, 6.791], [0.62, 0.262, 8.867], [8.782, 7.274, 13.752], [3.784, 10.035, 8.189], [9.432, 7.019, 6.568], [6.34, 7.835, 7.035], [4.41, 10.2, 12.964], [0.372, 3.402, 12.651], [6.495, 6.944, 9.967], [2.586, 6.36, 12.198], [8.34, 2.939, 5.461], [7.462, 1.465, 7.802], [2.217, 5.212, 14.664], [3.796, 0.645, 10.598], [4.501, 3.636, 12.194], [10.036, 4.484, 11.825], [3.215, 5.958, 13.612], [3.541, 6.37, 7.214], [8.438, 3.956, 7.545], [7.901, 0.057, 10.317], [2.795, 9.296, 5.891], [7.556, 2.905, 11.703], [5.598, 9.187, 6.471], [9.776, 10.398, 12.306], [0.24, 7.899, 6.024], [0.734, 9.911, 11.812], [7.71, 3.068, 22.521], [6.251, 7.139, 13.409], [4.377, 2.243, 16.073], [8.727, 4.79, 20.869], [7.71, 10.069, 22.522], [3.872, 1.314, 23.018], [7.815, 2.28, 18.095], [1.206, 6.563, 24.113], [7.754, 1.316, 24.478], [10.238, 6.565, 22.719], [10.237, 3.065, 22.721], [0.996, 4.648, 18.721], [2.501, 4.814, 24.489], [1.207, 3.063, 24.114], [9.088, 8.334, 20.873], [3.727, 8.237, 20.908], [9.089, 1.367, 20.893], [7.754, 4.816, 24.476], [6.461, 3.063, 24.108], [2.401, 2.466, 15.901], [9.124, 4.814, 23.006], [4.209, 3.034, 19.782], [8.077, 3.032, 20.153], [10.0, 10.156, 20.188], [0.06, 1.314, 24.534], [1.273, 8.602, 20.088], [10.394, 10.094, 18.032], [5.314, 1.313, 24.539], [8.904, 4.451, 15.216], [8.12, 10.126, 19.283], [1.207, 10.063, 24.114], [0.06, 4.815, 24.535], [2.46, 6.567, 22.532], [2.698, 9.85, 18.091], [6.267, 6.291, 17.71], [1.242, 0.717, 19.954], [4.85, 9.858, 17.501], [10.236, 10.063, 22.722], [2.213, 6.568, 18.427], [3.555, 4.94, 20.649], [4.985, 10.064, 22.726], [6.46, 6.562, 24.107], [2.501, 1.317, 24.49], [5.313, 8.312, 24.539], [2.442, 6.68, 20.502], [9.124, 1.314, 23.006], [5.028, 9.954, 19.47], [2.459, 3.068, 22.531], [7.711, 6.567, 22.521], [8.844, 6.523, 19.838], [4.482, 1.853, 18.0], [2.502, 8.316, 24.488], [3.873, 8.313, 23.016], [6.946, 7.252, 19.438], [8.954, 3.625, 17.134], [5.314, 4.813, 24.539], [7.753, 8.315, 24.476], [0.324, 4.816, 16.828], [2.937, 10.074, 20.235], [0.984, 8.343, 17.977], [0.059, 8.312, 24.536], [4.985, 3.063, 22.726], [0.56, 5.848, 20.252], [6.461, 10.062, 24.108], [9.124, 8.313, 23.006], [7.985, 5.112, 18.293], [1.879, 0.388, 12.405], [5.845, 3.316, 15.293], [4.985, 6.563, 22.724], [3.872, 4.813, 23.018], [2.459, 10.07, 22.532], [3.792, 1.386, 20.844], [1.404, 1.416, 17.782], [3.154, 6.395, 16.456], [6.72, 9.155, 20.555], [4.733, 5.134, 17.404], [6.129, 3.26, 20.047], [9.563, 6.628, 15.737], [6.839, 4.979, 14.348], [4.367, 0.279, 15.723], [2.355, 3.259, 18.739], [3.818, 7.204, 14.459], [0.01, 5.948, 12.363], [6.652, 9.832, 16.558], [5.276, 8.95, 14.397], [10.07, 2.018, 16.4], [4.802, 7.878, 17.094], [10.018, 3.344, 18.929], [1.096, 7.679, 16.141], [7.401, 9.371, 12.727], [8.373, 0.355, 17.303], [0.752, 3.46, 14.814]]}, "structure_after_r2SCAN": {"cell_angstrom": [10.5, 10.5, 30.0], "elements": "O O O O O O Si O Si Si Si O O O O O Si Si Si O O O O O O Si Si Si O O O Si O O O O Si O O O O Si O O O O Si Si O O Si Si O O Si O O O O O Si Si Si Si O O O Si O O O Si O O Hf O O Hf O Hf O O O Hf O Hf O O O O Hf O Hf Hf Hf Hf O O O O O O Hf O O O Hf O Hf O O O O Hf O O Hf Hf O O O Hf O O Hf O Hf O O O Hf Hf O O O Hf Hf O O O O Hf O O Sm Sm Sm O O Sm Sm O O O O O Sm O O O O O Sm Sm", "tags": "10111001101101000101001001100010000101111001000010001111001111100101010121112212222122111221211121121122211112112222121221122112211122122111222111111111111111111111", "positions_angstrom": [[7.757, 2.61, 10.123], [5.072, 6.774, 6.758], [6.301, 5.305, 9.565], [8.304, 4.261, 12.131], [9.259, 7.759, 18.188], [7.881, 7.636, 6.421], [1.552, 8.604, 6.764], [6.586, 7.0, 15.789], [4.656, 5.423, 9.819], [4.148, 9.952, 6.596], [8.183, 0.123, 11.914], [4.865, 6.964, 10.388], [2.979, 3.093, 6.666], [3.599, 2.266, 12.521], [3.766, 5.393, 8.488], [9.77, 1.144, 8.853], [4.413, 2.364, 6.897], [7.451, 7.773, 12.6], [8.202, 1.289, 9.257], [4.014, 4.268, 10.742], [1.189, 4.68, 8.248], [5.832, 3.13, 6.589], [0.804, 8.38, 12.257], [2.469, 7.542, 7.628], [9.342, 5.638, 5.7], [1.05, 6.906, 11.666], [3.444, 0.653, 12.194], [9.357, 4.074, 6.147], [6.7, 7.83, 8.613], [0.802, 9.751, 7.627], [1.028, 6.757, 10.058], [0.252, 5.694, 9.108], [4.373, 0.968, 6.049], [9.897, 6.681, 8.108], [2.63, 5.498, 6.165], [9.964, 4.68, 10.12], [3.447, 0.871, 9.05], [7.732, 1.574, 12.5], [0.675, 9.859, 10.188], [5.984, 3.44, 12.186], [7.594, 7.312, 11.023], [7.42, 2.819, 6.869], [1.883, 1.278, 8.867], [4.131, 4.725, 13.33], [0.444, 3.66, 6.059], [4.423, 2.023, 8.486], [1.805, 4.212, 6.791], [0.62, 0.262, 8.867], [8.477, 7.236, 13.678], [3.784, 10.035, 8.189], [9.432, 7.019, 6.568], [6.34, 7.835, 7.035], [4.34, 10.254, 13.127], [0.189, 3.38, 12.567], [6.465, 6.928, 9.93], [2.54, 6.44, 12.096], [8.34, 2.939, 5.461], [7.462, 1.465, 7.802], [1.798, 5.472, 14.45], [3.789, 0.56, 10.593], [4.364, 3.602, 12.164], [9.921, 4.501, 11.745], [3.035, 5.959, 13.54], [3.541, 6.37, 7.214], [8.438, 3.956, 7.545], [7.882, 0.069, 10.298], [2.795, 9.296, 5.891], [7.451, 2.95, 11.674], [5.598, 9.187, 6.471], [9.748, 10.497, 12.273], [0.24, 7.899, 6.024], [0.676, 9.914, 11.792], [7.088, 3.583, 22.541], [6.002, 7.276, 13.072], [4.055, 3.178, 16.527], [8.085, 5.315, 20.824], [7.088, 10.584, 22.542], [3.25, 1.829, 23.038], [7.199, 2.719, 18.15], [0.584, 7.078, 24.134], [7.132, 1.831, 24.499], [9.616, 7.08, 22.74], [9.615, 3.58, 22.742], [0.353, 5.176, 18.789], [1.879, 5.329, 24.51], [0.584, 3.578, 24.134], [8.484, 8.79, 20.872], [3.193, 8.751, 20.916], [8.502, 1.856, 20.906], [7.131, 5.33, 24.497], [5.839, 3.577, 24.128], [2.059, 3.275, 16.147], [8.502, 5.329, 23.026], [3.588, 3.588, 20.101], [7.471, 3.508, 20.201], [9.416, 10.634, 20.216], [-0.562, 1.828, 24.554], [0.723, 9.098, 20.12], [9.84, 10.542, 18.109], [4.692, 1.828, 24.56], [8.576, 4.778, 15.187], [7.509, 10.59, 19.333], [0.585, 10.577, 24.134], [-0.562, 5.33, 24.556], [1.838, 7.082, 22.552], [2.127, 10.302, 18.065], [5.681, 6.682, 17.525], [0.682, 1.188, 20.019], [4.227, 10.268, 17.379], [9.614, 10.578, 22.743], [1.672, 7.045, 18.481], [3.025, 5.532, 20.799], [4.362, 10.578, 22.747], [5.838, 7.077, 24.127], [1.879, 1.832, 24.511], [4.691, 8.827, 24.559], [1.848, 7.208, 20.542], [8.502, 1.829, 23.026], [4.426, 10.456, 19.329], [1.837, 3.583, 22.551], [7.089, 7.082, 22.541], [8.245, 7.048, 19.811], [3.821, 2.626, 18.376], [1.879, 8.831, 24.508], [3.251, 8.828, 23.037], [6.333, 7.652, 19.274], [8.337, 3.986, 17.112], [4.692, 5.328, 24.559], [7.131, 8.83, 24.496], [-0.077, 5.3, 16.824], [2.386, 10.567, 20.25], [0.495, 8.844, 18.002], [-0.563, 8.827, 24.556], [4.363, 3.578, 22.747], [-0.047, 6.386, 20.302], [5.839, 10.577, 24.128], [8.502, 8.828, 23.026], [7.502, 5.702, 17.934], [1.851, 0.323, 12.386], [5.856, 3.79, 15.688], [4.363, 7.077, 22.745], [3.25, 5.328, 23.038], [1.837, 10.584, 22.552], [3.243, 1.801, 20.949], [0.964, 1.959, 17.841], [2.432, 6.683, 16.34], [6.025, 9.556, 20.577], [4.189, 5.422, 17.208], [5.549, 3.846, 20.117], [9.03, 6.98, 15.902], [6.594, 5.199, 14.177], [3.928, 1.257, 16.092], [1.697, 3.832, 19.071], [3.727, 7.078, 14.456], [-0.088, 5.953, 12.303], [6.084, 10.054, 16.501], [5.24, 8.789, 14.554], [9.564, 2.425, 16.456], [4.178, 8.251, 16.897], [9.331, 3.904, 18.913], [0.589, 8.175, 16.154], [7.382, 9.43, 12.66], [7.791, 0.742, 17.275], [0.283, 3.798, 14.802]]}, "notes_on_the_results": {"known_limit": "Where our DFT code holds a lanthanide's 4f shell in the core, it uses pslibrary's PAW files with an added f projector. That projector was set by agreement with VASP, so a repeat in VASP isn't wholly independent. "}, "run_times": ["melt and quench of 2 cells with the learned potential PET-MAD, 64 runs (164 atoms): 2,172 to 5,386 s each on 4 vCPUs (AMD EPYC, Intel Xeon).", "r²SCAN relaxation in our DFT code, 128 runs (164 atoms): 154 to 1,190 s each on 16 vCPUs (AMD EPYC, Intel Xeon).", "HSE06 single point in our DFT code, 4 runs (164 atoms): 457 to 624 s each on 16 vCPUs (AMD EPYC)."]}